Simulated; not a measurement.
{"formula": "WCr2Rh9", "space_group": "R3m", "property": "electric field gradients and quadrupole couplings", "method": {"name": "r²SCAN", "program": "dft", "known_error": "In our tests on 74 crystals, none a known magnet or with a U, 83 quadrupole couplings lay typically 10% from the measured ones, but small ones can be far off, and in four salts with nearly degenerate d orbitals Fe's Mössbauer splittings were mostly 1.6 to 3 times too large."}, "notes": ["The gradients are for atoms at rest. Vzz is the tensor's principal value of largest size. A coupling is the size of eQVzz/h, for the isotope's tabulated quadrupole moment Q (Stone, IAEA, INDC(NDS)-0833, 2021). A site's number counts its element's sites in the structure's order.", "Spin–orbit coupling is left out, which can move the gradients at and beside W. In our tests it moved some heavy elements' by next to nothing, and Bi's in Bi₂Se₃ by over half.", "We haven't compared a gradient at W with measurement, so the known error doesn't cover it.", "The gradients are those of the magnetic state, whose order, uneven filling of the orbitals or slight distortion can give a site a gradient or an asymmetry that the structure's symmetry forbids. Where it makes a site's atoms differ, the largest is given. An NQR line leaves out the hyperfine field of that order, which would split it.", "The remaining notes are on the crystal's structure and ground state.", "r²SCAN puts the magnetic metals Cr, Fe and Co too low in energy beside many of their compounds, so one that has been made can seem unstable, most of all where that element is among its competing phases.", "r²SCAN can give a metal moments that are too large, or that the real one lacks, and can choose the wrong order."], "caution": "Some of these results are doubtful; see the notes after them.", "values": {"sites": {"W": {"Vzz_1e21_V_per_m2": -5.19, "asymmetry": 0.0}, "Cr1": {"Vzz_1e21_V_per_m2": 0.19, "asymmetry": 0.0, "Vzz_axis": "along c", "isotope": "53Cr", "quadrupole_coupling_size_MHz": 0.685, "highest_NQR_line_MHz": 0.342}, "Cr2": {"Vzz_1e21_V_per_m2": -0.18, "asymmetry": 0.0, "Vzz_axis": "along c", "isotope": "53Cr", "quadrupole_coupling_size_MHz": 0.641, "highest_NQR_line_MHz": 0.32}, "Rh1": {"Vzz_1e21_V_per_m2": -2.78, "asymmetry": 0.07}, "Rh2": {"Vzz_1e21_V_per_m2": 1.89, "asymmetry": 0.52}, "Rh3": {"Vzz_1e21_V_per_m2": -1.33, "asymmetry": 0.34}}}, "structure": {"cell": {"a": 5.402, "c": 19.582}, "sites": [["W", "3a", 0, 0, 0], ["Cr", "3a", 0, 0, 0.2197], ["Cr", "3a", 0, 0, 0.44], ["Rh", "9b", 0.1672, 0.8328, 0.5545], ["Rh", "9b", 0.1652, 0.8348, 0.331], ["Rh", "9b", 0.1659, 0.8341, 0.7761]], "relaxed_in": "r²SCAN", "starting_structure": "a calculated one, made by putting other elements into a structure from the Materials Project or the Crystallography Open Database and relaxing it with the learned potential PET-OMat"}, "ground_state": {"method": "r²SCAN", "program": "dft", "energy_above_hull_meV_per_atom": 20, "magnetic_order": "ferrimagnetic"}, "notes_on_the_results": {"notes": ["At Cr1, a coarser mesh of k-points changes the gradient by 14%.", "At Cr2, a coarser mesh of k-points changes the gradient by 8%.", "By Löwdin's projections, Cr1's d orbitals hold 4.93 electrons, and dxy + dx²−y² − (dxz + dyz)/2 − dz² is +0.01, with z along the axis of Vzz; Cr2's d orbitals hold 4.93 electrons, and dxy + dx²−y² − (dxz + dyz)/2 − dz² is −0.02, with z along the axis of Vzz. These counts move charge from anions to cations, so they compare only between sites with like neighbours, and to about 0.03 electron. A positive imbalance makes Vzz more positive, but uneven p orbitals, which aren't counted, often outweigh it.", "At W, Rh1, Rh2 and Rh3, a coarser mesh of k-points may change the gradient by up to a quarter, or by 0.04 × 10²¹ V/m² where it is small."]}, "run_times": {"this_property": ["r²SCAN single point with electric field gradients, 2 runs (12 atoms, spin-polarised): 44 s (675 k-points) and 91 s (1,372 k-points) on 16 vCPUs (AMD EPYC).", "r²SCAN single point (12 atoms, 675 k-points, spin-polarised): 40 s on 16 vCPUs (AMD EPYC).", "Together these used 47 vCPU-minutes."]}}